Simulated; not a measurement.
{"formula": "AsN2H6", "space_group": "P-1", "property": "band gap", "method": {"name": "HSE06, without phonons or spin–orbit coupling, but for the values that name the coupling", "program": "dft", "known_error": "In our tests on 27 semiconductors to which it gave under 1 eV, HSE06 missed the measured gap by 0.2 eV on average."}, "notes": ["Coordinates of k are in the reciprocal axes of the conventional cell."], "caution": "The crystal's structure or ground state is in some doubt; see the notes after the results.", "structure": {"cell": {"a": 3.409, "b": 5.69, "c": 9.9, "alpha": 78.1, "beta": 86.8, "gamma": 89.9}, "sites": [["As", "2i", 0.2454, 0.1414, 0.4729], ["N", "2i", 0.3001, 0.3845, 0.8016], ["N", "2i", 0.6581, 0.8495, 0.8703], ["H", "2i", 0.0051, 0.3699, 0.8244], ["H", "2i", 0.0501, 0.1496, 0.1575], ["H", "2i", 0.5694, 1.0241, 0.8494], ["H", "2i", 0.3877, 0.5499, 0.8155], ["H", "2i", 0.3357, 0.3897, 0.6984], ["H", "2i", 0.6357, 0.7938, -0.0248]], "relaxed_in": "r²SCAN+rVV10", "starting_structure": "a calculated one from the Alexandria database"}, "values": {"band_gap_eV": 0.6, "gap_type": "indirect, but nearly direct", "valence_top_at": "zone-boundary point k = (0.5, 0, 0)", "conduction_bottom_at": "zone-boundary point k = (0.5, 0.5, 0.5)", "least_direct_gap_eV": 0.61, "least_direct_gap_at": "zone-boundary point k = (0.5, 0.5, 0.5)", "band_gap_with_spin_orbit_eV": 0.6}, "ground_state": {"method": "r²SCAN+rVV10", "program": "dft", "energy_above_hull_meV_per_atom": 63, "band_gap_eV": 0.35, "magnetic_order": "none"}, "notes_on_the_results": {"notes": ["Spin–orbit coupling doesn't change the gap in r²SCAN on this structure, and so is taken not to change HSE06's.", "The remaining notes are on the crystal's structure and ground state.", "The crystal's relaxation moved far from the starting structure."]}, "run_times": {"this_property": ["HSE06 single point with band energies (18 atoms, 96 k-points, bands at 3 k-points): 22 s on 16 vCPUs (Intel Xeon).", "r²SCAN single point (18 atoms, 48 k-points): 8 s on 4 vCPUs (Intel Xeon).", "r²SCAN single point (18 atoms, 210 k-points): 8 s on 16 vCPUs (Intel Xeon).", "r²SCAN single point with band energies, 2 runs (18 atoms, 140 k-points): 9 s (bands at 30 k-points) and 17 s (bands at 355 k-points) on 16 vCPUs (Intel Xeon).", "r²SCAN+SOC single point with band energies (18 atoms, 96 k-points, with a search for the band edges over many further k-points): 6 s on 16 vCPUs (AMD EPYC).", "Together these used 17 vCPU-minutes.", "Of these, the runs added for a study of the band edges with spin–orbit coupling (methods run: r²SCAN, r²SCAN+SOC) used 11 vCPU-minutes.", "A calculation may also rest on runs that weren't added for it."]}}